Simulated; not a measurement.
{"formula": "MoTe2", "space_group": "P6_3/mmc", "property": "a dopant's or impurity's charge states, levels and formation energy", "of": {"defect": "interstitial Cr"}, "series": ["Guests between the atoms in MoTe2 (P6_3/mmc)", "Cr between the atoms in different crystals"], "results": {"r²SCAN+rVV10": {"method": {"name": "r²SCAN+rVV10 supercell at one k-point, searched from several starting structures in PBEsol, with more supplied afterwards, corrected for its size, and set against HSE06's band edges, with the energies of the states that are stable or nearly so from a larger supercell of 114 atoms at four k-points", "program": "VASP 6.6.1 for the supercells and the alignment of the band edges, and our DFT code for the host's permittivities, gap in HSE06 and competing phases, with our own scripts for the search, the relaxations and the size correction", "known_error": "As it's run here, against 10 measured levels of interstitials (all in Si or Ge), this method was 0.08 eV off on average, or 7% of the gap (18% at worst), where guessing mid-gap is 27% off. Any that it didn't find in the gap (2) count as at its edge. That passed our mark. The tests of the method as it's run here weren't blind: the calculation, and our rules for which values count, were refined after results on those cases had been seen, though nothing was fitted to them. Formation energies were checked only for 8 interstitial 3d metals in Si, and were 0.43 eV (16%) from measured ones on average, and mostly too low.", "formation_energies": "They are VASP's, all lowered by 0.01 eV, which is our DFT code's difference from it on single points at a charge of +1, each with its own elements. That is because VASP's PAW files here are lighter."}, "values": {"host_band_gap_in_HSE06_eV": 1.19, "stable_charges": [2, 1, 0, -1], "transition_levels": [{"charges": "+2/+1", "above_valence_band_eV": 0.15, "below_conduction_band_eV": 1.04}, {"charges": "+1/0", "above_valence_band_eV": 0.78, "below_conduction_band_eV": 0.41}, {"charges": "0/-1", "above_valence_band_eV": 0.9, "below_conduction_band_eV": 0.29}], "formation_energy_with_fermi_level_at_valence_band_top_eV": {"+2": 1.36, "+1": 1.51, "0": 2.29, "-1": 3.19, "-2": 5.16}, "formation_energy_with_fermi_level_in_mid_gap_eV": 2.1, "growth_for_these_energies": {"favours_the_defect": "most", "chemical_potentials_from_elements_at_0_K_eV": {"Cr": -0.61}, "in_equilibrium_with": ["solid Mo₃Te₄ from the Materials Project", "solid Cr₂Te₃ from the Materials Project"]}, "unpaired_electrons": {"+2": 4, "+1": 5, "0": 2, "-1": 3}, "capture_of_a_carrier": {"check_of_the_relaxation_energy": {"method": "r²SCAN+rVV10 in VASP, on its own structures, corrected for each cell's size", "in_the_first_supercell_at_one_k_point_eV": 0.04, "in_114_atoms_with_four_k_points_eV": 0.06}, "charge_before": -1, "captures": "hole", "zero_phonon_line_eV": 0.9, "relaxation_energy_eV": 0.04, "mean_phonon_energy_meV": null, "huang_rhys_factor": null, "classical_barrier_to_nonradiative_capture_eV": null, "emission_peak_if_radiative_eV": 0.86, "emission_width_at_300_K_eV": 0.1}}, "bader_charges": {"method": "Bader's partition of r²SCAN+rVV10's density in our DFT code, on VASP's structures and spins, in units of e. They are usually much smaller than formal charges.", "by_the_cell's_charge": {"+2": {"guest": 0.95, "nearest_neighbours": [{"element": "Te", "count": 6, "mean_charge": -0.43, "in_the_perfect_crystal": -0.34}]}, "+1": {"guest": 0.82, "nearest_neighbours": [{"element": "Te", "count": 6, "mean_charge": -0.44, "in_the_perfect_crystal": -0.34}]}, "0": {"guest": 0.62, "nearest_neighbours": [{"element": "Mo", "count": 3, "mean_charge": 0.57, "in_the_perfect_crystal": 0.68}, {"element": "Te", "count": 6, "mean_charge": -0.35, "in_the_perfect_crystal": -0.34}]}, "−1": {"guest": 0.6, "nearest_neighbours": [{"element": "Mo", "count": 3, "mean_charge": 0.56, "in_the_perfect_crystal": 0.68}, {"element": "Te", "count": 6, "mean_charge": -0.39, "in_the_perfect_crystal": -0.34}]}}}, "second_code": {"method": "Our DFT code repeated the stable states in r²SCAN+rVV10 as single points on VASP's structures and spins, with its own PAW files and its own energies of the elements. It then searched each for a lower electronic state, with the spin free and the atoms held. The structures, the band edges, any change in a larger supercell and any hydrogen-like estimate are taken from the first calculation, so those aren't checked.", "levels_above_valence_band": {"(+2/+1)": {"VASP_eV": 0.15, "dft_eV": 0.18, "difference_as_percent_of_the_gap": 2.9}, "(+1/0)": {"VASP_eV": 0.78, "dft_eV": 0.72, "difference_as_percent_of_the_gap": -4.9}, "(0/−1)": {"VASP_eV": 0.9, "dft_eV": 0.91, "difference_as_percent_of_the_gap": 1.3}}, "formation_energy_from_the_elements_in_mid_gap": {"VASP_eV": 1.5, "dft_eV": 1.49, "difference_as_percent": -0.7}, "search_by_charge": {"+2": "It found no state more than 0.05 eV lower.", "+1": "It found no state more than 0.05 eV lower.", "0": "It found no state more than 0.05 eV lower.", "−1": "It found no state more than 0.05 eV lower."}}}, "HSE06": {"method": {"name": "HSE06 supercell at one k-point, with the atoms relaxed from where r²SCAN+rVV10 left them after a search in PBEsol, and from the structures that were supplied afterwards, and corrected for its size, with r²SCAN+rVV10's changes of energy in a larger supercell of 114 atoms at four k-points", "program": "Our DFT code, after the semilocal runs in VASP 6.6.1, with our own scripts for the search, the relaxations and the size correction", "known_error": "As it's run here, against 9 measured levels of interstitials (all in Si or Ge), this method was 0.13 eV off on average, or 12% of the gap (28% at worst), where guessing mid-gap is 26% off. Any that it didn't find in the gap (2) count as at its edge. That missed our pass mark, since it lacked over a fifth of the levels. It gave no value for 1 more. The tests of the method as it's run here weren't blind: the calculation, and our rules for which values count, were refined after results on those cases had been seen, though nothing was fitted to them."}, "values": {"host_band_gap_eV": 1.21, "stable_charges": [2, 1, -1], "further_charges_may_be_stable": true, "transition_levels": [{"charges": "+2/+1", "above_valence_band_eV": 0.06, "below_conduction_band_eV": 1.15}, {"charges": "+1/-1", "above_valence_band_eV": 0.87, "below_conduction_band_eV": 0.34}]}}, "DD-RSH-CAM": {"method": {"name": "DD-RSH-CAM supercell at one k-point, with the atoms relaxed from where r²SCAN+rVV10 left them after a search in PBEsol, and from the structures that were supplied afterwards, and corrected for its size, with r²SCAN+rVV10's changes of energy in a larger supercell of 114 atoms at four k-points", "program": "Our DFT code, after the semilocal runs in VASP 6.6.1, with our own scripts for the search, the relaxations and the size correction", "known_error": "As it's run here, against 9 measured levels of interstitials (all in Si or Ge), this method was 0.23 eV off on average, or 20% of the gap (54% at worst), and mostly too high, where guessing mid-gap is 26% off. Any that it didn't find in the gap (2) count as at its edge. That missed our pass mark, since it lacked over a fifth of the levels. It gave no value for 1 more. The tests of the method as it's run here weren't blind: the calculation, and our rules for which values count, were refined after results on those cases had been seen, though nothing was fitted to them."}, "values": {"host_band_gap_eV": 1.14, "stable_charges": [2, 1, 0], "further_charges_may_be_stable": true, "transition_levels": [{"charges": "+2/+1", "above_valence_band_eV": 0.14, "below_conduction_band_eV": 1.0}, {"charges": "+1/0", "above_valence_band_eV": null, "below_conduction_band_eV": null}]}}}, "agreement": "The functionals r²SCAN+rVV10, HSE06 and DD-RSH-CAM agree that this defect can turn positive (a donor level), but not on whether it can also turn negative (an acceptor level): in r²SCAN+rVV10 it is stable at a charge of +2, +1, 0 and −1; in HSE06 at +2, +1 and −1; in DD-RSH-CAM at +2, +1 and 0. A level counts here however deep it is, and needn't dope the crystal. Further charges may be stable in HSE06 and DD-RSH-CAM. The one level that can be compared is (+2/+1): r²SCAN+rVV10, HSE06 and DD-RSH-CAM put it 13%, 5% and 12% of the way up their gaps, and differ by 8% of the gap. Levels that aren't settled in DD-RSH-CAM are left out of this comparison, and may differ more. These results aren't independent: they share the structures that were supplied, the hybrids otherwise start from r²SCAN+rVV10's structures and spins, or from each other's, and try no other charge, and r²SCAN+rVV10 takes HSE06's band edges.", "formation_energy_from_the_elements_in_mid_gap": {"about": "The guest comes from its element at 0 K, and any atom that it replaces returns to its own, so no compound limits their chemical potentials. The Fermi level is in the middle of HSE06's gap, and each method has its own lowest charge there. The elements have r²SCAN's structures and magnetic orders in each method, but for weak moments and moves worth under 0.05 eV, and any change that r²SCAN found in a larger supercell is added in each. Unless it's noted otherwise, the r²SCAN and rev-vdW-DF2 values are VASP's, shifted by our DFT code's difference from it on single points in r²SCAN. The HSE06 value comes from the same code and supercells as its levels, with no dispersion forces. The rev-vdW-DF2 value comes from single points in VASP on r²SCAN's structures and spins, at each charge within 0.5 eV of the lowest in r²SCAN. HSE06's and rev-vdW-DF2's formation energies haven't been checked against measurements. The charge in mid-gap is +1 in r²SCAN+rVV10, +1 in HSE06, 0 in rev-vdW-DF2. HSE06's value rests on elemental Cr, and a hybrid is poorly suited to a magnetic metal.", "r²SCAN+rVV10": {"program": "VASP, shifted towards our DFT code", "charge": 1, "energy_eV": 1.49}, "HSE06": {"program": "our DFT code", "charge": 1, "energy_eV": 1.22, "by_charge_with_fermi_level_at_valence_band_top_eV": {"+2": 0.56, "+1": 0.62, "−1": 2.35}}, "rev-vdW-DF2": {"program": "VASP, shifted towards our DFT code", "charge": 0, "energy_eV": 1.44}, "agreement": {"on_the_sign": "they agree", "spread_eV": 0.27, "spread_as_percent_of_the_mean_size": 20}}, "explaining_quantities": {"about": "These are for the first supercell, and the charges that came out stable, except those whose energy is only an estimate. Each functional relaxes from the last one's structure, and stops once it's predicted to gain under 8 meV more (16 in r²SCAN, after its first step), so distances may be a few hundredths of an Å off its own minimum, or still the last one's. One k-point can split bonds that should be equal, by as much as 6% for a soft centre in a narrow gap, and so a splitting of that size doesn't show a real distortion. A guest's move off its site may be false too. Orbitals are Kohn–Sham ones at the supercell's one k-point, which misses the band edges, and count from that functional's own valence-band top with no correction for the cell's charge, so they aren't transition levels. The nearest atoms needn't all be bonded.", "host_band_edges_on_r²SCAN+rVV10's_structure_with_the_mean_potentials_aligned": {"r²SCAN+rVV10": {"valence_band_top_eV": 0.0, "conduction_band_bottom_eV": 0.86}, "HSE06": {"valence_band_top_eV": -0.25, "conduction_band_bottom_eV": 0.94}}, "host_static_permittivity_in_r²SCAN_principal_values": [8.9, 20.4, 20.4], "r²SCAN+rVV10": {"moments_and_shares": "within VASP's atomic spheres", "by_charge": {"+2": {"no_atom_moved_in_this_functional": true, "nearest_atoms_Å": {"Te": [2.71, 2.72, 2.72, 2.73, 2.76, 2.76]}, "largest_move_of_a_host_atom_Å": 0.07, "the_cell's_moment_μB": 4, "moment_on_the_guest_μB": 3.4, "highest_filled_orbital": {"eV": -0.12, "percent_on_the_guest": 1}, "lowest_empty_orbital": {"eV": 0.11, "percent_on_the_guest": 43}}, "+1": {"no_atom_moved_in_this_functional": true, "nearest_atoms_Å": {"Te": [2.76, 2.76, 2.77, 2.77, 2.77, 2.77]}, "largest_move_of_a_host_atom_Å": 0.09, "the_cell's_moment_μB": 5, "moment_on_the_guest_μB": 3.68, "highest_filled_orbital": {"eV": 0.2, "percent_on_the_guest": 51}, "lowest_empty_orbital": {"eV": 0.95, "percent_on_the_guest": 3}}, "0": {"nearest_atoms_Å": {"Mo": [2.38, 2.4, 2.41], "Te": [2.69, 2.69, 2.69, 2.7, 2.7, 2.7]}, "largest_move_of_a_host_atom_Å": 0.36, "the_cell's_moment_μB": 2, "moment_on_the_guest_μB": 1.46, "highest_filled_orbital": {"eV": 0.43, "percent_on_the_guest": 16}, "lowest_empty_orbital": {"eV": 0.74, "percent_on_the_guest": 46}}, "-1": {"nearest_atoms_Å": {"Mo": [2.4, 2.42, 2.42], "Te": [2.68, 2.68, 2.68, 2.69, 2.69, 2.7]}, "largest_move_of_a_host_atom_Å": 0.37, "the_cell's_moment_μB": 3, "moment_on_the_guest_μB": 2.09, "highest_filled_orbital": {"eV": 0.71, "percent_on_the_guest": 15}, "lowest_empty_orbital": {"eV": 1.12, "percent_on_the_guest": 1}}}}, "HSE06": {"moments_and_shares": "Hirshfeld's and Voronoi's, in our DFT code", "by_charge": {"+2": {"nearest_atoms_Å": {"Te": [2.73, 2.74, 2.75, 2.75, 2.79, 2.8]}, "largest_move_of_a_host_atom_Å": 0.1, "the_cell's_moment_μB": 4, "moment_on_the_guest_μB": 3.73, "highest_filled_orbital": {"eV": -0.12, "percent_on_the_guest": 0}, "lowest_empty_orbital": {"eV": 0.61, "percent_on_the_guest": 44}}, "+1": {"nearest_atoms_Å": {"Te": [2.78, 2.78, 2.79, 2.79, 2.79, 2.79]}, "largest_move_of_a_host_atom_Å": 0.1, "the_cell's_moment_μB": 5, "moment_on_the_guest_μB": 4.16, "highest_filled_orbital": {"eV": 0.02, "percent_on_the_guest": 39}, "lowest_empty_orbital": {"eV": 1.32, "percent_on_the_guest": 6}}, "-1": {"nearest_atoms_Å": {"Mo": [2.4, 2.41, 2.42], "Te": [2.68, 2.68, 2.68, 2.69, 2.69, 2.69]}, "largest_move_of_a_host_atom_Å": 0.37, "the_cell's_moment_μB": 3, "moment_on_the_guest_μB": 2.61, "highest_filled_orbital": {"eV": 0.68, "percent_on_the_guest": 10}, "lowest_empty_orbital": {"eV": 1.47, "percent_on_the_guest": 1}}}}, "DD-RSH-CAM": {"moments_and_shares": "Hirshfeld's and Voronoi's, in our DFT code", "by_charge": {"+2": {"nearest_atoms_Å": {"Te": [2.75, 2.75, 2.76, 2.76, 2.81, 2.81]}, "largest_move_of_a_host_atom_Å": 0.11, "the_cell's_moment_μB": 4, "moment_on_the_guest_μB": 3.75, "highest_filled_orbital": {"eV": -0.09, "percent_on_the_guest": 0}, "lowest_empty_orbital": {"eV": 0.91, "percent_on_the_guest": 43}}, "+1": {"nearest_atoms_Å": {"Te": [2.79, 2.79, 2.8, 2.8, 2.8, 2.8]}, "largest_move_of_a_host_atom_Å": 0.11, "the_cell's_moment_μB": 5, "moment_on_the_guest_μB": 4.25, "highest_filled_orbital": {"eV": -0.06, "percent_on_the_guest": 0}, "lowest_empty_orbital": {"eV": 1.27, "percent_on_the_guest": 6}}}}}, "structure": {"host": {"relaxed_in": "r²SCAN+rVV10", "relaxed_by": "our DFT code", "cell": {"a": 3.542, "c": 14.181}, "sites": [["Mo", "2c", "1/3", "2/3", 0.25], ["Te", "4f", "1/3", "2/3", 0.6235]], "starting_structure": "a measured one from the Crystallography Open Database"}, "defect_in_r²SCAN+rVV10": {"supercell_vectors_Å": [[10.627, 0.0, 0.0], [5.313, 9.203, 0.0], [0.0, 0.0, 14.181]], "the_16_nearest_atoms_from_the_guest_by_charge_Å": {"+2": [["Te", 0.01, -2.03, 1.81], ["Te", 0.0, 2.03, -1.81], ["Te", -1.76, 1.04, 1.8], ["Te", 1.76, -1.03, -1.8], ["Te", -1.79, -1.04, -1.82], ["Te", 1.8, 1.05, 1.82], ["Mo", -1.79, -1.03, 3.58], ["Mo", 1.79, -1.02, 3.58], ["Mo", -1.78, 1.03, -3.59], ["Mo", 0.0, 2.06, 3.58], ["Mo", 0.0, -2.06, -3.59], ["Mo", 1.8, 1.03, -3.58], ["Te", -3.54, 2.04, -1.77], ["Te", 3.55, -2.03, 1.77], ["Te", -3.54, -2.04, 1.77], ["Te", 0.0, -4.09, -1.77]], "+1": [["Te", 0.01, -2.06, 1.84], ["Te", -1.79, -1.03, -1.84], ["Te", -1.79, 1.05, 1.83], ["Te", 1.8, -1.03, -1.83], ["Te", 0.0, 2.08, -1.83], ["Te", 1.79, 1.05, 1.84], ["Mo", -1.78, -1.02, 3.61], ["Mo", 0.01, -2.05, -3.61], ["Mo", 1.78, -1.02, 3.61], ["Mo", -1.77, 1.04, -3.61], ["Mo", 0.0, 2.07, 3.61], ["Mo", 1.79, 1.04, -3.6], ["Te", -3.54, -2.03, 1.79], ["Te", 0.01, -4.08, -1.79], ["Te", -3.53, 2.05, -1.79], ["Te", 3.55, -2.03, 1.79]], "0": [["Mo", -2.06, -1.19, -0.02], ["Mo", 2.07, -1.22, 0.0], ["Mo", -0.02, 2.41, 0.0], ["Te", 0.04, -2.04, 1.74], ["Te", -1.76, 1.06, 1.74], ["Te", 0.03, -2.04, -1.75], ["Te", -1.76, 1.06, -1.75], ["Te", 1.78, 1.03, -1.75], ["Te", 1.78, 1.03, 1.75], ["Mo", 0.02, -4.11, 0.0], ["Mo", -3.56, 2.09, -0.01], ["Mo", 3.58, 2.07, 0.0], ["Te", -3.59, -2.07, 1.92], ["Te", -3.61, -2.08, -1.93], ["Te", 3.66, -2.07, -1.91], ["Te", 0.04, 4.21, -1.91]], "-1": [["Mo", -2.08, -1.2, -0.01], ["Mo", 2.1, -1.2, -0.01], ["Mo", 0.01, 2.42, -0.01], ["Te", 0.02, -2.04, 1.74], ["Te", -1.76, 1.05, 1.73], ["Te", 0.02, -2.04, -1.75], ["Te", -1.75, 1.05, -1.75], ["Te", 1.79, 1.04, 1.73], ["Te", 1.79, 1.04, -1.74], ["Mo", 0.03, -4.12, -0.01], ["Mo", -3.55, 2.09, -0.01], ["Mo", 3.59, 2.08, -0.01], ["Te", -3.61, -2.08, 1.91], ["Te", -3.61, -2.08, -1.93], ["Te", 3.65, -2.07, 1.91], ["Te", 0.03, 4.21, 1.91]]}}}, "notes": {"on all the methods": ["Charges from +4 to −2 were calculated, in a supercell of 54 atoms whose images lie 10.6 Å apart. There, at one mean-value k-point, away from Γ, VASP relaxed 91 defect structures with PBEsol, and then, with r²SCAN+rVV10, the best at each charge that the defect held. A relaxation stops, often at its first step in the second functional, once it is predicted to gain under 4 meV more in the first or 8 meV in the second (16 after its first step), and that gain is counted. One that runs out of steps may have up to 50 meV left. The size correction (after Kumagai and Oba) uses a static permittivity of 9 to 20 by axis. That correction takes the crystal as uniform, and served for the search's comparisons of sites, structures and spins in PBEsol and r²SCAN+rVV10, and for relaxation energies. For the formation energies and levels it was then replaced, in each functional and supercell, by a like correction for a Gaussian charge in a stack of dielectric slabs, one for each layer, with 0.5 Å of vacuum between them and the same overall permittivities. That includes a dipole across the nearest gap between layers, whose size was matched to the far atoms' potentials. None of the tests against measurements used the slabs. Of the structures in PBEsol, 48 began from random places, at charges of +2, +1, 0 and −1, and seven of these came to no usable end. Where PBEsol left other forms near the best there, the lowest few were relaxed in r²SCAN+rVV10 too. Last, four in PBEsol began from the best structure of a nearby charge. That stage found no clearly lower state that is counted. Afterwards the best structure was relaxed again in r²SCAN+rVV10 with another net moment: 2 μB at 0. Such starting structures were picked by the spins that a hybrid or a second code had found in a first pass, by close d orbitals, or by the next charge's new spin. That gave a lower state, in the first supercell by 0.25 eV at 0 (from 0 to 2 μB). After all that, one more structure was supplied, since other runs of ours suggested a lower state or a further stable charge. At +1 there was one that we had reached by relaxations, at this charge or others, in a further search of spins on some of the structures that this study had found in PBEsol. That one was relaxed in r²SCAN+rVV10 in the first supercell and, if it was sound there, in the larger one, which decides. That lowered r²SCAN+rVV10's own state by 0.18 eV at +1. Each form that we had reached so was also tried in PBEsol at any nearby charge where it seemed promising, and only the best were supplied.", "But for what was supplied, only its likeliest places and some random ones were calculated, so a lower one may have been missed.", "A guest that takes a host atom's site, and leaves that atom between the others, can count as this defect too, but the search often misses such forms. The values aren't compared with those of the two as separate defects, which may cost less.", "Only the nearest neighbours are listed, so longer bonds may be left out.", "Every value leaves out spin–orbit coupling, which in r²SCAN+rVV10 hardly changes the host's gap.", "The host was relaxed with its symmetry kept. On a coarser k-mesh that both codes took, VASP's gap with the supercell's PAW files differs from our DFT code's in HSE06 by −0.004 eV (−0.3%), and in DD-RSH-CAM by +0.008 eV (+0.7%).", "DD-RSH-CAM's share of exact exchange comes from the electronic permittivity in r²SCAN, and wasn't made self-consistent. Fitted to the screening in the random-phase approximation on r²SCAN's bands, its inverse range is 1.32 Å⁻¹.", "The search can still miss a lower structure. In 91 settled defects of a random sample, twelve further random starting structures at each charge that they held lowered the least energy at some Fermi level by over 0.1 eV in 11, in r²SCAN's first supercell. The median of those falls was 0.4 eV (17% of the gap), and the largest 1.9 eV. Counting unstable charges too, 27 of 424 states fell by over 0.1 eV. This record's values include no such further random structures.", "To scale any error here, 0.1 eV is 8.4% of this crystal's gap in HSE06. The tests and other runs of ours that the methods' notes cite mostly used earlier builds of the programs."], "on r²SCAN+rVV10": ["Aligned by the mean electrostatic potential, HSE06's valence-band top lies 0.25 eV below r²SCAN+rVV10's, and its conduction-band bottom 0.08 eV above r²SCAN+rVV10's, whose gap is 0.86 eV with the supercell's settings. Unless it is said below, a deep level stays put while those edges move, so its depth changes by that edge's shift.", "With r²SCAN+rVV10, VASP also relaxed the states that are stable or nearly so in a larger supercell, of 114 atoms whose images lie 15.4 Å apart, and corrected them likewise. That changed their energies by −0.02 eV at +2, −0.03 eV at +1, −0.29 eV at 0 and −0.31 eV at −1. In that cell they and the perfect crystal were last relaxed with four k-points in place of one, which by itself changed their energies by up to 0.02 eV. The results include those changes, while the structures and the relaxation that follows a capture are the first cell's. Any other charge takes the change of the nearest one that was repeated. Counting from the valence-band top, the first cell alone gave (+2/+1) at 0.15 eV; (+1/−1) at 0.98 eV. A still larger cell might move (+1/0) by up to as much again, either way.", "At a charge of +2, with four unpaired electrons and 83% of the atoms' spin on one Cr, it has 6 Te at 2.71 to 2.76 Å. At a charge of +1, with five unpaired electrons and 77% of the atoms' spin on one Cr, it has 6 Te at 2.77 Å. At a charge of 0, with two unpaired electrons and 61% of the atoms' spin on one Cr, it has 3 Mo at 2.38 to 2.41 Å and 6 Te at 2.69 Å. At a charge of −1, with three unpaired electrons and 69% of the atoms' spin on one Cr, it has 3 Mo at 2.41 Å and 6 Te at 2.69 Å.", "From its element at 0 K, whatever else that would form, it costs 0.61 eV less.", "At a charge of −1 the defect can capture a hole from the valence-band top, which frees 0.90 eV. The atoms then move, by 0.9 amu^½ Å in mass-weighted distance, and give 0.04 eV to phonons, so the emission peaks at 0.86 eV. They relax too little within the cell for the phonons' energy to be told from noise, but by a classical estimate the band is 0.10 eV wide at half its height at 300 K. As it came, that energy is 27 meV, for a Huang–Rhys factor of 1.4, which is only for information. The two states' parabolas cross 4.8 eV up, which is the classical barrier to capture without light. Any error in HSE06's gap passes into these energies. This isn't the light of a transition within Cr's own d or f shells, which wasn't calculated. With so little relaxation the barrier can't be told from noise either. In our tests of an earlier version of this method in GaN, emission peaks were 0.15 to 0.9 eV too low, or 4 to 26% of its gap.", "Each layer's mean position in its plane was held, since in a supercell one defect can make whole layers slide, as it couldn't in a large crystal. Where Cr has a partly filled d or f shell, its levels are less sure, since r²SCAN misplaces such a shell. That near the valence-band top, and at so high a charge, (+2/+1) may not lie in the gap at all, given the error of the correction for the cell's size.", "The level (+2/+1) lies inside r²SCAN's own valence band, and would leave the gap if it moved with that edge to HSE06's. The charge 0 is stable by only 0.06 eV, which is within this method's error, so it may not be stable at all.", "The chemical potentials rest on energies at 0 K in r²SCAN+rVV10, by our DFT code, of the elements, the host and any competing phases, each relaxed within its symmetry and searched for lower magnetic states in small cells. Those phases were picked from lists of known and predicted crystals by earlier calculations and learned potentials' estimates, so one may have been missed. Unmeasured cells that seem to be only the host with a little of the guest weren't counted."], "on HSE06": ["Our DFT code then relaxed the perfect cell and nine of the defect's structures in HSE06, on the same lattice but without dispersion forces. The perfect cell's atoms moved by up to 0.02 Å, which gained 0.14 eV, and the defect's structures were given the same moves beforehand. The valence-band top and the gap of 1.21 eV are HSE06's by our DFT code for the crystal's own cell, whose atoms were relaxed likewise, but on a k-mesh and with its symmetry kept. That widened the gap by 0.02 eV.", "At each structure's end our DFT code searched for a lower electronic state, with the net spin free. The atoms were held in that search, so it can miss a state that is lower only once they have moved. At a charge of 0 the state that counts is that search's, with two unpaired electrons, and lies 0.58 eV below the state with four unpaired electrons from which the search began, which is part of its gain on relaxing. At a charge of −2 it found a state 1.00 eV lower, with a net moment of 4.0 μB, which isn't counted, since the host's atoms take moments in it.", "Last, this hybrid relaxed the defect straight from each supplied structure. At +1 that gave the state that counts, whose gain on relaxing is from there.", "With r²SCAN+rVV10, VASP also relaxed the states that are stable or nearly so in a larger supercell, of 114 atoms whose images lie 15.4 Å apart, and corrected them likewise. That changed their energies by −0.02 eV at +2, −0.03 eV at +1, −0.29 eV at 0 and −0.31 eV at −1. In that cell they and the perfect crystal were last relaxed with four k-points in place of one, which by itself changed their energies by up to 0.02 eV. HSE06 wasn't run in that cell, and its energies at those charges are given the same changes. A still larger cell might move a level by up to as much again, either way. Any other charge takes the change of the nearest one that was repeated.", "As the Fermi level rises through the gap, the defect's charge goes from +2 to +1, then −1. (+2/+1) lies 0.06 eV above the valence-band top and 1.15 eV below the conduction-band bottom. (+1/−1) lies 0.87 eV above the valence-band top and 0.34 eV below the conduction-band bottom. It takes more than one electron at once, but there the charge 0 lies 0.09 eV higher, so near that a negative U isn't shown.", "Counting from the valence-band top, the study from r²SCAN+rVV10's energies, in HSE06's gap of 1.19 eV on r²SCAN's structure, has (+2/+1) at 0.15 eV; (+1/0) at 0.78 eV; (0/−1) at 0.90 eV.", "At a charge of +2, with four unpaired electrons and 82% of the atoms' spin on one Cr, it has 6 Te at 2.73 to 2.80 Å. At a charge of +1, with five unpaired electrons and 75% of the atoms' spin on one Cr, it has 6 Te at 2.79 Å. At a charge of −1, with three unpaired electrons and 66% of the atoms' spin on one Cr, it has 3 Mo at 2.41 Å and 6 Te at 2.68 Å.", "The defect's own relaxation in HSE06 gained 0.02 eV at +2, 0.01 eV at +1, 0.60 eV at 0, 0.02 eV at −1 and 0.02 eV at −2.", "The following capture's numbers are only for information, and aren't settled, since one of its two states isn't counted as stable. At a charge of −1 the defect can capture a hole from the valence-band top, which frees 0.78 eV. The atoms then move, by 1.0 amu^½ Å in mass-weighted distance, and give 0.04 eV to phonons, so the emission peaks at 0.73 eV. They relax too little within the cell for the phonons' energy to be told from noise, but by a classical estimate the band is 0.11 eV wide at half its height at 300 K. As it came, that energy is 23 meV, for a Huang–Rhys factor of 1.9, which is only for information. The two states' parabolas cross 3.1 eV up, which is the classical barrier to capture without light. Any error in HSE06's gap passes into these energies. This capture is at the level (0/−1), 0.78 eV above the valence-band top and 0.43 eV below the conduction-band bottom. That isn't among the levels above, since the state at a charge of 0 misses being stable by 0.09 eV where it comes nearest. In that state, with two unpaired electrons and 66% of the atoms' spin on one Cr, it has 3 Mo at 2.41 Å and 6 Te at 2.69 Å.", "Each layer's mean position in its plane was held, since in a supercell one defect can make whole layers slide, as it couldn't in a large crystal. Where Cr has a partly filled d or f shell, its levels are less sure, since its starting structures and spins come mostly from semilocal functionals, and a hybrid too can misplace such a shell. That near the valence-band top, and at so high a charge, (+2/+1) may not lie in the gap at all, given the error of the correction for the cell's size."], "on DD-RSH-CAM": ["Our DFT code then relaxed the perfect cell and nine of the defect's structures in DD-RSH-CAM, on the same lattice but without dispersion forces. The perfect cell's atoms moved by up to 0.02 Å, which gained 0.09 eV, and the defect's structures were given the same moves beforehand. The valence-band top and the gap of 1.14 eV are DD-RSH-CAM's by our DFT code for the crystal's own cell, whose atoms were relaxed likewise, but on a k-mesh and with its symmetry kept. That widened the gap by 0.01 eV. DD-RSH-CAM's share of exact exchange falls from 100% at short range to 6% at long range, which is the inverse of the crystal's electronic permittivity, and is half way between at 0.4 Å. Where a band edge is made of d levels whose shell isn't full, DD-RSH-CAM's gap can be far too wide: by 1 to 3 eV in the monoxides from MnO to NiO (Liu et al., 2020, J. Phys.: Condens. Matter 32, 015502). In our tests it is 0.7 eV too wide in TiO₂, whose shell is empty, and in LiCoO₂, whose cobalt has no moment, it is 6.5 eV where HSE06 gives 4.2.", "At each structure's end our DFT code searched for a lower electronic state, with the net spin free. The atoms were held in that search, so it can miss a state that is lower only once they have moved. At a charge of 0 the state that counts is that search's, with two unpaired electrons, and lies 0.12 eV below the state with two unpaired electrons from which the search began, which is part of its gain on relaxing. At a charge of −2 it found a state 1.63 eV lower, with a net moment of 4.0 μB, which isn't counted, since the host's atoms take moments in it.", "Last, this hybrid relaxed the defect straight from each supplied structure. At +1 that gave the state that counts, whose gain on relaxing is from there.", "With r²SCAN+rVV10, VASP also relaxed the states that are stable or nearly so in a larger supercell, of 114 atoms whose images lie 15.4 Å apart, and corrected them likewise. That changed their energies by −0.02 eV at +2, −0.03 eV at +1, −0.29 eV at 0 and −0.31 eV at −1. In that cell they and the perfect crystal were last relaxed with four k-points in place of one, which by itself changed their energies by up to 0.02 eV. DD-RSH-CAM wasn't run in that cell, and its energies at those charges are given the same changes. A still larger cell might move a level by up to as much again, either way. Any other charge takes the change of the nearest one that was repeated.", "As the Fermi level rises through the gap, the defect's charge goes from +2 to +1, then 0. (+2/+1) lies 0.14 eV above the valence-band top and 1.00 eV below the conduction-band bottom. (+1/0) isn't settled: at a charge of 0, a further electron may well be held like the one before it, but this method can't show by how much. Whatever that state's energy, the charges +1 and −1 cross 1.13 eV above the valence-band top and 0.01 eV below the conduction-band bottom, so the donor level is at least that deep. It isn't known whether the defect can turn negative.", "Counting from the valence-band top, the study from r²SCAN+rVV10's energies, in HSE06's gap of 1.2 eV, has (+2/+1) at 0.15 eV; (+1/0) at 0.78 eV; (0/−1) at 0.90 eV. That puts (+2/+1) 1.04 eV, (+1/0) 0.41 eV and (0/−1) 0.29 eV below HSE06's conduction-band bottom.", "At a charge of +2, with four unpaired electrons and 81% of the atoms' spin on one Cr, it has 6 Te at 2.75 to 2.81 Å. At a charge of +1, with five unpaired electrons and 75% of the atoms' spin on one Cr, it has 6 Te at 2.79 Å.", "The defect's own relaxation in DD-RSH-CAM gained 0.04 eV at +2, 0.02 eV at +1, 0.19 eV at 0, 0.05 eV at −1 and 0.21 eV at −2.", "Each layer's mean position in its plane was held, since in a supercell one defect can make whole layers slide, as it couldn't in a large crystal. Where Cr has a partly filled d or f shell, its levels are less sure, since its starting structures and spins come mostly from semilocal functionals, and a hybrid too can misplace such a shell. That near the valence-band top, and at so high a charge, (+2/+1) may not lie in the gap at all, given the error of the correction for the cell's size.", "These further numbers aren't settled. By DD-RSH-CAM's own states, at +2, +1, 0, −1 and −2, (+1/0) lies 0.35 eV inside the conduction band."]}, "run_times": ["HSE06 single point, with a search for lower states, in our DFT code, 2 runs (54 to 55 atoms): 870 to 2,857 s each on 8 vCPUs (AMD EPYC, Intel Xeon).", "HSE06 relaxation, with a search for lower states, in our DFT code, 8 runs (54 to 55 atoms): 1,065 to 4,939 s each on 8 vCPUs (AMD EPYC, Intel Xeon).", "HSE06 band edges of the host in our DFT code, 2 runs (6 atoms): 13 to 50 s each on 16 vCPUs (Intel Xeon).", "HSE06 relaxation of the host's own cell in our DFT code (6 atoms): 12 s on 8 vCPUs (AMD EPYC).", "HSE06 relaxation, with a search for lower states, in our DFT code, 2 runs (55 atoms): 29 to 59 s each on one H100.", "DD-RSH-CAM single point, with a search for lower states, in our DFT code (54 atoms): 1,402 s on 8 vCPUs (AMD EPYC).", "DD-RSH-CAM relaxation, with a search for lower states, in our DFT code, 8 runs (54 to 55 atoms): 1,566 to 10,475 s each on 8 vCPUs (AMD EPYC, Intel Xeon).", "DD-RSH-CAM band edges of the host in our DFT code, 2 runs (6 atoms): 21 to 59 s each on 16 vCPUs (Intel Xeon).", "DD-RSH-CAM relaxation of the host's own cell in our DFT code (6 atoms): 12 s on 8 vCPUs (AMD EPYC).", "DD-RSH-CAM relaxation, with a search for lower states, in our DFT code, 2 runs (55 atoms): 42 to 109 s each on one H100.", "HSE06 single point of a reference in our DFT code (2 atoms): 29 s on 8 vCPUs (AMD EPYC).", "r²SCAN+rVV10 single point, with a search for lower states, in our DFT code, 5 runs (54 to 55 atoms): 115 to 542 s each on 8 vCPUs (AMD EPYC, AMD EPYC 9755, Intel Xeon).", "r²SCAN+rVV10 single point of a reference in our DFT code (2 atoms): 6 s on 8 vCPUs (AMD EPYC)."]}